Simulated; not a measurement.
{"formula": "Cs2HgZnF6", "space_group": "Fm-3m", "property": "spin–orbit splittings at the band edges", "method": {"name": "r²SCAN with spin–orbit coupling", "program": "dft", "known_error": "In our tests on 11 semiconductors with no atom heavier than tellurium, r²SCAN's split-off energies were typically 5% under the measured ones (in Carrier and Wei, arXiv:cond-mat/0403409), while its gaps are usually too narrow, and its spin splittings have had only one test against measurement (Sakano et al., arXiv:1205.3005)."}, "notes": ["The bands, and so the gap, were made self-consistent with spin–orbit coupling, with no atom moved.", "The crystal has an inversion, which with time reversal keeps every level twofold, so no band's spins are split.", "The remaining notes are on the crystal's structure and ground state.", "The gap of a halide in r²SCAN is typically 25 to 35% too narrow, by our tests."], "values": {"r²SCAN_gap_without_the_coupling_eV": 2.33, "r²SCAN_gap_with_the_coupling_eV": 2.28, "valence_top_at": "Γ", "conduction_bottom_at": "Γ", "valence_spin_splitting_meV": 0, "valence_spin_splitting_coefficient_α_eV_Å": 0, "conduction_spin_splitting_meV": 0, "conduction_spin_splitting_coefficient_α_eV_Å": 0}, "structure": {"cell": {"a": 8.771}, "sites": [["Cs", "8c", 0.25, 0.25, 0.25], ["Hg", "4a", 0, 0, 0], ["Zn", "4b", 0.5, 0.5, 0.5], ["F", "24e", 0.2659, 0, 0]], "relaxed_in": "r²SCAN", "starting_structure": "a calculated one from the Alexandria database"}, "ground_state": {"method": "r²SCAN", "program": "dft", "energy_above_hull_meV_per_atom": 0, "magnetic_order": "none"}, "notes_on_the_results": {"notes": ["Without the coupling, neither edge is a threefold level that lies clear of the other bands, so no split-off energy is given."]}, "run_times": {"this_property": ["r²SCAN+SOC single point with band energies (10 atoms, 4×4×4 k-mesh, with a search for the band edges over many further k-points): 6 s on 16 vCPUs (AMD EPYC)."]}}